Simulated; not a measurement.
{"formula": "KCaBiF6", "space_group": "P-6", "property": "refractive index and optical absorption", "method": {"name": "r²SCAN with spin–orbit coupling, by independent particles, with the shift that would give HSE06's gap without the coupling, and without excitons, local fields or phonons", "program": "dft", "known_error": "In our tests it missed 15 measured gaps of compounds of Tl, Pb or Bi by 0.4 eV on average, mostly too low, and eight refractive indices were 4% too high."}, "notes": ["Each transition is smeared by 0.1 eV, which limits how well an onset is placed.", "The remaining notes are on the crystal's structure and ground state.", "Without spin–orbit coupling, the gap in r²SCAN of a compound of Pb, Bi or Po can be far wider than the real one, as it is in PbTe and Bi₂Te₃.", "With spin–orbit coupling a gap in r²SCAN is usually too narrow, so it needn't be nearer the real one than the gap without."], "values": {"refractive_index_at_long_wavelengths": 1.67, "electronic_permittivity": 2.81, "refractive_index_at_589_nm": 1.7, "refractive_index_at_589_nm_by_polarisation": {"across c": 1.69, "along c": 1.71}, "birefringence_at_long_wavelengths": 0.016, "birefringence_at_589_nm": 0.016, "abbe_number": 41, "onset_of_direct_absorption_at_1_per_μm_eV": 5.79, "onset_above_band_gap_eV": 0.09, "onset_of_direct_absorption_at_10_per_μm_eV": 5.9, "direct_absorption_at_589_nm_per_μm": 0, "efficiency_of_an_ideal_solar_cell_0.5_μm_thick_by_direct_absorption_percent": 0.0}, "structure": {"cell": {"a": 6.346, "c": 3.562}, "sites": [["K", "1a", 0, 0, 0], ["Ca", "1d", "1/3", "2/3", 0.5], ["Bi", "1e", "2/3", "1/3", 0], ["F", "3j", 0.079, 0.4304, 0], ["F", "3k", 0.3833, 0.2843, 0.5]], "relaxed_in": "r²SCAN", "starting_structure": "a calculated one, made by putting other elements into a structure from the Materials Project or the Crystallography Open Database and relaxing it with the learned potential PET-OMat"}, "ground_state": {"method": "r²SCAN", "program": "dft", "energy_above_hull_meV_per_atom": 17, "magnetic_order": "none"}, "notes_on_the_results": {"notes": ["Every transition is moved up by 0.91 eV, which without the coupling would make the least direct gap 7.05 eV, as in HSE06. The coupling narrows r²SCAN's least direct gap by 1.25 eV, to 4.88 eV, which the shift makes 5.79 eV. It narrows r²SCAN's band gap by 1.25 eV, and the same change turns the 6.96 eV in HSE06 into 5.70 eV.", "The polarisations' onsets lie close together: their spread, from where one reaches 1 per μm to where all do, is 0.01 eV.", "Up to 13 eV, the mean ε₂, smoothed by 0.1 eV, has 5 peaks, of which the lowest in energy and the most prominent are 5.0 at 6.2 eV, 3.9 at 8.4 eV, 2.6 at 10.3 eV and 1.9 at 11.8 eV.", "Without the coupling, by the same functional and shift, absorption would reach 1 per μm at 7.05 eV, which is 0.09 eV above its band gap of 6.96 eV; the index at 589 nm would be 1.67; the Abbe number would be 51.7; a film's efficiency would be 0.0%."]}, "run_times": {"this_property": ["r²SCAN single point (9 atoms, 112 k-points): 5 s on 4 vCPUs (AMD EPYC).", "HSE06 single point with band energies (9 atoms, 54 k-points, bands at 5 k-points): 35 s on 16 vCPUs (AMD EPYC).", "r²SCAN+SOC single point with band energies (9 atoms, 112 k-points, with a search for the band edges over many further k-points): 9 s on 16 vCPUs (AMD EPYC).", "r²SCAN+SOC single point with independent-particle optics (9 atoms, 200 k-points, 25,000-point k-mesh for the optics, 146 bands): 8.8 min on 16 vCPUs (AMD EPYC).", "r²SCAN single point with independent-particle optics (9 atoms, 200 k-points, 25,000-point k-mesh for the optics, 73 bands): 90 s on 16 vCPUs (AMD EPYC).", "r²SCAN single point with independent-particle optics (9 atoms, 200 k-points, 73 bands, k·p interpolation between the k-points): 32 s on 4 vCPUs (Intel Xeon).", "Together these used 3.0 vCPU-hours."]}}